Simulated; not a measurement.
{"formula": "PrV2Al20", "space_group": "Fd-3m", "property": "surface energy and work function", "of": {"face": "(1 0 0)", "terminations": ["2 Al, with 4 Al (out of PrAl4) at 0.70 Å and 2 Al at 1.39 Å beneath it as cut", "Pr (out of PrAl4), with 4 Al at 0.96 Å beneath it as cut"]}, "method": {"name": "r²SCAN on a slab", "program": "our DFT code", "known_error": "In our r²SCAN tests, work functions were 0.2 eV too low on average and up to 0.7 (37 faces of 16 crystals), and five elements' mean surface energies within 21% of measurement; compounds' are untested."}, "notes": ["The surface stress is rough: in our test on one face of a metal, it went from 0.8 to 1.9 N/m with the mesh and the thickness.", "The cut isn't flat, but goes round some atoms.", "The slab's two sides differ, so its energy and stress are their means, and any pair of numbers is in the order of the terminations.", "The slab is bare and stoichiometric. A learned potential (PET-OMat) chose its cut and starting positions, from which r²SCAN relaxed it, with its middle held. A reconstruction may have been missed, and no other thickness was tried.", "The remaining notes are on the crystal's structure and ground state.", "Pr is calculated as trivalent, with its 4f electrons held in the core, so their moment and levels are left out. Its PAW file is pslibrary's, regenerated with an added f projector that was set by agreement with VASP."], "structure": {"origin_choice": 2, "cell": {"a": 14.465}, "sites": [["Pr", "8a", 0.125, 0.125, 0.125], ["V", "16d", 0.5, 0.5, 0.5], ["Al", "16c", 0, 0, 0], ["Al", "48f", 0.4872, 0.125, 0.125], ["Al", "96g", 0.0584, 0.0584, 0.3269]], "relaxed_in": "r²SCAN", "starting_structure": "a calculated one from the Materials Project", "slab": {"atoms": 92, "thickness_A": 14.5, "surface_cell": {"a": 10.23, "b": 10.23, "gamma": 90.0}}}, "values": {"mean_surface_energy_J_per_m2": 1.21, "work_function_eV": [4.55, 3.6], "mean_tensile_surface_stress_averaged_over_directions_N_per_m": 2.4, "outer_atoms_move_out_from_slab_middle_A": [{"Al": 0.02}, {"Pr": -0.17}]}, "ground_state": {"method": "r²SCAN", "program": "our DFT code", "energy_above_hull_meV_per_atom": 0, "magnetic_order_without_4f_moments": "none"}, "notes_on_the_results": {"notes": ["The cut breaks 36.3 Al–Al (2.69 to 3.10 Å), 9.6 Pr–Al (3.13 to 3.22 Å) and 5.7 V–Al (2.56 to 2.78 Å) bonds per nm², for the two new faces together.", "Another cut of this face gives 1.17 J/m², as the mean of its two sides."]}, "run_times": {"this_property": ["The learned potential PET-OMat, first guess at the structure, which DFT may not use (46 atoms): 11 s on 4 vCPUs (AMD EPYC).", "The learned potential PET-OMat, screening and relaxations of candidate slabs, 4 runs: from 74 s (at most 112 atoms, 1 face) to 5.0 min (at most 200 atoms, 4 faces) on 16 vCPUs (AMD EPYC), summing to 9.8 min.", "Our DFT code, r²SCAN relaxation in a fixed cell, 5 runs (92 atoms, cell with vacuum): from 56 s (16 k-points, 6 steps) to 1.8 min (16 k-points, 5 steps) on 16 vCPUs (AMD EPYC), summing to 7.0 min.", "Our DFT code, r²SCAN single point, 8 runs: from 51 s (92 atoms, 36 k-points, cell with vacuum) to 1.9 min (92 atoms, 24 k-points, cell with vacuum) on 16 vCPUs (AMD EPYC), summing to 11 min.", "Together these used 7.3 vCPU-hours.", "These runs were for 5 cuts of its faces together."]}}